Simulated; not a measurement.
{"series": "β-Hydride elimination from OiPr in Sn(OiPr)Z3, in the gas", "what_changes": "the ligand Z, which stays", "about": "These values are gathered from the members' own records, and the series may have further members that aren't given here. A pair of members is compared in the methods that have both. The methods disagree on it if two put it in opposite orders, each by more than any stated margin, and it's otherwise too close to tell if one is within that margin. Signs are counted likewise. A percentage is null where the mean size is within the margin. Agreement between methods doesn't show that they're right.", "quantities": [{"quantity": "the reaction's enthalpy at 298 K, in kJ/mol", "methods_and_checks": ["Single points, in Gaussian bases, on PBE0-D3(BJ) structures, with shared vibrational and spin–orbit terms. CCSD(T) is in a triple-zeta basis, with MP2's correction to quadruple zeta. A member may never have been made. The check that follows covers only the members that are marked as within it. On 16 measured enthalpies of reductive elimination (of H2, CH4, SiH4 or a halogen, mostly from groups 13 and 14), ωB97M-V is off by a mean of 11 kJ/mol (3.7%), and passes the marks that were set beforehand."], "members": [{"member": "SnH3(OiPr) (Z = H)", "ωB97M-V": 59.2, "PBE0-D3(BJ)": 61.5, "r²SCAN-D4": 60.9, "ωB97M(2)": 62.6, "CCSD(T)": 64.6}, {"member": "SnMe3(OiPr) (Z = Me)", "ωB97M-V": 80.1, "PBE0-D3(BJ)": 81.4, "r²SCAN-D4": 81.6, "ωB97M(2)": 83.0, "CCSD(T)": 85.7}, {"member": "SnCl3(OiPr) (Z = Cl)", "ωB97M-V": 68.6, "PBE0-D3(BJ)": 71.2, "r²SCAN-D4": 73.2, "ωB97M(2)": 74.7, "CCSD(T)": 76.0}, {"member": "Sn(OiPr)4 (Z = OiPr, isopropoxo)", "ωB97M-V": 81.4, "PBE0-D3(BJ)": 82.3, "r²SCAN-D4": 84.0, "ωB97M(2)": 82.0}], "agreement": {"margin": 4.0, "all methods": {"on_each_member's_sign": {"agree": 4, "disagree": 0}, "on_each_pair's_order": {"agree": 5, "disagree": 0, "too_close_to_tell": 1}}, "PBE0-D3(BJ) against ωB97M-V": {"on_each_member's_sign": {"agree": 4, "disagree": 0}, "on_each_pair's_order": {"agree": 5, "disagree": 0, "too_close_to_tell": 1}, "mean_difference": 1.78, "mean_absolute_difference_as_percent_of_the_mean_size": 2.5, "mean_absolute_difference_in_changes_between_members_as_percent_of_their_mean_size": 7.8}, "r²SCAN-D4 against ωB97M-V": {"on_each_member's_sign": {"agree": 4, "disagree": 0}, "on_each_pair's_order": {"agree": 5, "disagree": 0, "too_close_to_tell": 1}, "mean_difference": 2.6, "mean_absolute_difference_as_percent_of_the_mean_size": 3.6, "mean_absolute_difference_in_changes_between_members_as_percent_of_their_mean_size": 13.1}, "ωB97M(2) against ωB97M-V": {"on_each_member's_sign": {"agree": 4, "disagree": 0}, "on_each_pair's_order": {"agree": 5, "disagree": 0, "too_close_to_tell": 1}, "mean_difference": 3.25, "mean_absolute_difference_as_percent_of_the_mean_size": 4.5, "mean_absolute_difference_in_changes_between_members_as_percent_of_their_mean_size": 21.8}, "CCSD(T) against ωB97M-V": {"on_each_member's_sign": {"agree": 3, "disagree": 0}, "on_each_pair's_order": {"agree": 3, "disagree": 0}, "mean_difference": 6.13, "mean_absolute_difference_as_percent_of_the_mean_size": 8.9, "mean_absolute_difference_in_changes_between_members_as_percent_of_their_mean_size": 9.6}}}, {"quantity": "the saddle point's enthalpy over the separate reactants at 298 K, in kJ/mol", "methods_and_checks": ["Single points, in Gaussian bases, on PBE0-D3(BJ) structures, with shared vibrational and spin–orbit terms. CCSD(T) is in a triple-zeta basis, with MP2's correction to quadruple zeta. A member may never have been made. The check that follows covers only the members that are marked as within it. A check on 9 measured activation energies (of β-hydride elimination from alkyls of B, Al and Ga, and of the decay of SiH4, Si2H6 and GeH4) missed its marks, as only 5 gave a saddle in PBE0. With ωB97M-V added for such saddles, 9 of the same cases give one, and ωB97M-V is off by a mean of 10 kJ/mol (6.3%), and most on Si2H6, whose saddle lies under its products. Its changes between like molecules are 83% off, and too few are clear for a verdict."], "members": [{"member": "SnH3(OiPr) (Z = H)", "ωB97M-V": 204.3, "PBE0-D3(BJ)": 194.8, "r²SCAN-D4": 187.9, "ωB97M(2)": 209.3, "CCSD(T)": 209.4}, {"member": "SnMe3(OiPr) (Z = Me)", "ωB97M-V": 195.8, "PBE0-D3(BJ)": 186.1, "r²SCAN-D4": 177.4, "ωB97M(2)": 199.2, "CCSD(T)": 199.6}, {"member": "SnCl3(OiPr) (Z = Cl)", "ωB97M-V": 183.6, "PBE0-D3(BJ)": 176.3, "r²SCAN-D4": 166.0, "ωB97M(2)": 190.2, "CCSD(T)": 193.0}, {"member": "Sn(OiPr)4 (Z = OiPr, isopropoxo)", "ωB97M-V": 182.3, "PBE0-D3(BJ)": 174.5, "r²SCAN-D4": 160.2, "ωB97M(2)": 181.4}], "agreement": {"margin": 4.0, "all methods": {"on_each_member's_sign": {"agree": 4, "disagree": 0}, "on_each_pair's_order": {"agree": 5, "disagree": 0, "too_close_to_tell": 1}}, "PBE0-D3(BJ) against ωB97M-V": {"on_each_member's_sign": {"agree": 4, "disagree": 0}, "on_each_pair's_order": {"agree": 5, "disagree": 0, "too_close_to_tell": 1}, "mean_difference": -8.58, "mean_absolute_difference_as_percent_of_the_mean_size": 4.5, "mean_absolute_difference_in_changes_between_members_as_percent_of_their_mean_size": 11.4}, "r²SCAN-D4 against ωB97M-V": {"on_each_member's_sign": {"agree": 4, "disagree": 0}, "on_each_pair's_order": {"agree": 5, "disagree": 0, "too_close_to_tell": 1}, "mean_difference": -18.6, "mean_absolute_difference_as_percent_of_the_mean_size": 9.7, "mean_absolute_difference_in_changes_between_members_as_percent_of_their_mean_size": 22.9}, "ωB97M(2) against ωB97M-V": {"on_each_member's_sign": {"agree": 4, "disagree": 0}, "on_each_pair's_order": {"agree": 5, "disagree": 0, "too_close_to_tell": 1}, "mean_difference": 3.52, "mean_absolute_difference_as_percent_of_the_mean_size": 2.1, "mean_absolute_difference_in_changes_between_members_as_percent_of_their_mean_size": 30.8}, "CCSD(T) against ωB97M-V": {"on_each_member's_sign": {"agree": 3, "disagree": 0}, "on_each_pair's_order": {"agree": 3, "disagree": 0}, "mean_difference": 6.1, "mean_absolute_difference_as_percent_of_the_mean_size": 3.1, "mean_absolute_difference_in_changes_between_members_as_percent_of_their_mean_size": 27.1}}}]}